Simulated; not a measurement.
{"formula": "WO(P2O7)", "space_group": "Pnma", "property": "refractive index and optical absorption", "method": {"name": "r²SCAN+rVV10 by independent particles, moved to HSE06's gap, without excitons, local fields, phonons or spin–orbit coupling", "program": "dft", "known_error": "In our tests on 54 crystals with direct gaps over 1.2 eV, it missed the refractive index measured below the gap by 3% on average, while Abbe numbers were about a quarter too high, and absorption near the edge was often only half the measured."}, "notes": ["Local fields would lower the index and the absorption most for light polarised perpendicular to its layers. In our tests on four layered semiconductors, that index less the one within the layers was 0.2 to 0.6 too high, so a large birefringence may be half the real one, and a small one many times too small or of the wrong sign. If p, d or f levels of W form a band edge, spin–orbit coupling mixes them, which can brighten a weak or forbidden transition, though not one that parity forbids, and can shrink the spread between polarisations.", "The onsets share the error of HSE06's gap. In our tests on 25 oxides of early transition metals to which it gave 2 to 4 eV, HSE06 missed the measured gap, mostly an edge of absorption, by 0.4 eV on average, and was usually too wide.", "The remaining notes are on the crystal's structure and ground state.", "A real form can lie above another if it is made at high pressure or temperature. DFT can also misrank two forms, as r²SCAN puts rutile above anatase, and hcp Co above bcc.", "The gap in r²SCAN+rVV10 is typically 20 to 30% too narrow, by our tests."], "values": {"refractive_index_at_long_wavelengths": 1.83, "electronic_permittivity": 3.36, "refractive_index_at_589_nm": 1.87, "refractive_index_at_589_nm_by_polarisation": {"along a": 1.9, "along b": 1.9, "along c": 1.83}, "birefringence_at_long_wavelengths": 0.071, "birefringence_at_589_nm": 0.069, "abbe_number": 27, "onset_of_direct_absorption_at_1_per_μm_eV": 3.75, "onset_above_band_gap_eV": 0.11, "onset_of_direct_absorption_at_10_per_μm_eV": 4.82, "direct_absorption_at_589_nm_per_μm": 0, "efficiency_of_an_ideal_solar_cell_0.5_μm_thick_by_direct_absorption_percent": 0.3}, "structure": {"cell": {"a": 16.354, "b": 5.164, "c": 6.64}, "sites": [["W", "4c", 0.1254, 0.25, 0.1158], ["P", "4c", 0.3333, 0.25, 0.2854], ["P", "4c", 0.4254, 0.25, 0.9001], ["O", "4c", 0.0131, 0.25, 0.6371], ["O", "4c", 0.0243, 0.25, 0.0697], ["O", "4c", 0.2546, 0.25, 0.173], ["O", "4c", 0.4065, 0.25, 0.134], ["O", "8d", 0.1248, 0.5143, 0.318], ["O", "8d", 0.1556, 0.5104, 0.9171]], "relaxed_in": "r²SCAN+rVV10", "starting_structure": "a calculated one from the Materials Project"}, "ground_state": {"method": "r²SCAN+rVV10", "program": "dft", "energy_above_hull_meV_per_atom": 14, "magnetic_order": "none"}, "notes_on_the_results": {"notes": ["Every transition is moved up by 1.11 eV, which makes the least direct gap 3.64 eV, as in HSE06. That is also its band gap.", "The transition across r²SCAN+rVV10's least direct gap, at Γ, is forbidden or nearly so: its Kane energy 2|p|²/m is under 0.01 eV. The first transition at that point whose mean Kane energy is 1 eV or more lies 1.31 eV higher.", "Some polarisation reaches 1 per μm at 3.72 eV, and at 4.22 eV all of them do, a spread of 0.50 eV. By axis, it is first reached at 4.01 eV along a, 3.72 eV along b and 4.22 eV along c. In between, the strongest absorption falls back to 0.90 per μm, at 3.96 eV.", "Up to 11 eV, the mean ε₂, smoothed, has peaks of 3.1 at 5.4 eV and 3.6 at 6.6 eV.", "The remaining notes are on the crystal's structure and ground state.", "The crystal lies 14 meV per atom above another structure of this formula, one from the Materials Project in space group C2/m."]}, "run_times": {"this_property": ["HSE06 single point with band energies (44 atoms, 18 k-points, bands at 6 k-points): 40 s on 32 vCPUs (AMD EPYC).", "r²SCAN+rVV10 single point with independent-particle optics, 2 runs (44 atoms, 40 k-points): 35 s (1 k-point for the optics, 87 empty bands) and 11 min (144 empty bands) on 16 vCPUs (AMD EPYC).", "Together these used 3.4 vCPU-hours."]}}